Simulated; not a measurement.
{"formula": "Sr5Ge3", "space_group": "I4/mcm", "property": "shifts of the vibrations at Γ with pressure", "method": {"name": "harmonic modes at Γ, from force constants by perturbation theory in r²SCAN, in cells with 2% less and more volume, with the shape and atoms relaxed", "program": "The DFT code, with our own scripts for the modes and their slopes", "known_error": "In our only test on a metal, Sb, the slope was nearly twice the measured one, while in 14 insulators without moments, half of 62 measured slopes, all under 10 cm⁻¹ per GPa, were met within 0.4."}, "notes": ["A Grüneisen parameter is −d ln ν/d ln V, and a slope is that times the frequency over the bulk modulus, both at zero pressure and 0 K.", "Under 50 cm⁻¹ neither a Grüneisen parameter nor a slope counts as a value, since a small error in the forces can change them much.", "In our tests, two codes' Grüneisen parameters differed by up to 0.15 for lines above 170 cm⁻¹, and mostly by up to 0.4 for those from 90 to 150, and none under 90 was compared. For a line near 90 cm⁻¹ that pressure softens fast, they were −5.9 and −4.4.", "In our tests on 20 non-magnetic metals in r²SCAN, 1.5 times the k-points along each axis changed the highest line's Grüneisen parameter by 3% or less in 18, and by 10 and 14% in the other two.", "The k-points can move a metal's low modes far: in our tests a denser mesh raised one by half in one metal, and made a large imaginary one real in another.", "Wavevectors q are in the reciprocal axes of the conventional cell."], "caution": "Some of these results are doubtful; see the notes after them.", "values": {"highest_mode_slope_cm-1_per_GPa": 8.0, "highest_mode_gruneisen_parameter": 1.29, "least_gruneisen_parameter_of_modes_from_50_cm-1": 0.1, "modes": [{"frequency_cm-1": 31, "symmetry": "A1u", "allowed_in": "neither Raman nor infrared", "gruneisen_parameter": null, "slope_cm-1_per_GPa": null, "kinetic_energy_and_motion": "Sr 100%"}, {"frequency_cm-1": 57, "symmetry": "A2u", "allowed_in": "infrared", "gruneisen_parameter": 2.0, "slope_cm-1_per_GPa": 3.5, "kinetic_energy_and_motion": "Sr 67%, Ge 33%"}, {"frequency_cm-1": 72, "symmetry": "Eu", "allowed_in": "infrared", "gruneisen_parameter": 1.9, "slope_cm-1_per_GPa": 4.2, "kinetic_energy_and_motion": "Sr 89%"}, {"frequency_cm-1": 74, "symmetry": "B1u", "allowed_in": "neither Raman nor infrared", "gruneisen_parameter": 0.1, "slope_cm-1_per_GPa": 0.3, "kinetic_energy_and_motion": "Sr 53%, Ge 47%"}, {"frequency_cm-1": 77, "symmetry": "B1g", "allowed_in": "Raman", "gruneisen_parameter": 1.3, "slope_cm-1_per_GPa": 3.0, "kinetic_energy_and_motion": "Sr 98%"}, {"frequency_cm-1": 80, "symmetry": "Eg", "allowed_in": "Raman", "gruneisen_parameter": 1.0, "slope_cm-1_per_GPa": 2.5, "kinetic_energy_and_motion": "Sr 91%"}, {"frequency_cm-1": 81, "symmetry": "B2u", "allowed_in": "neither Raman nor infrared", "gruneisen_parameter": 1.4, "slope_cm-1_per_GPa": 3.6, "kinetic_energy_and_motion": "Sr 100%"}, {"frequency_cm-1": 83, "symmetry": "Eu", "allowed_in": "infrared", "gruneisen_parameter": 2.6, "slope_cm-1_per_GPa": 6.6, "kinetic_energy_and_motion": "Sr 67%, Ge 33%"}, {"frequency_cm-1": 83, "symmetry": "A2g", "allowed_in": "neither Raman nor infrared", "gruneisen_parameter": 2.3, "slope_cm-1_per_GPa": 5.9, "kinetic_energy_and_motion": "Ge 100%"}, {"frequency_cm-1": 88, "symmetry": "Eg", "allowed_in": "Raman", "gruneisen_parameter": 1.3, "slope_cm-1_per_GPa": 3.6, "kinetic_energy_and_motion": "Ge 65%, Sr 35%"}, {"frequency_cm-1": 92, "symmetry": "Eu", "allowed_in": "infrared", "gruneisen_parameter": 1.4, "slope_cm-1_per_GPa": 3.9, "kinetic_energy_and_motion": "Ge 59%, Sr 41%"}, {"frequency_cm-1": 92, "symmetry": "A2u", "allowed_in": "infrared", "gruneisen_parameter": 1.4, "slope_cm-1_per_GPa": 4.1, "kinetic_energy_and_motion": "Sr 82%, Ge 18%"}, {"frequency_cm-1": 93, "symmetry": "A1g", "allowed_in": "Raman", "gruneisen_parameter": 1.2, "slope_cm-1_per_GPa": 3.5, "kinetic_energy_and_motion": "Sr 98%"}, {"frequency_cm-1": 95, "symmetry": "B1u", "allowed_in": "neither Raman nor infrared", "gruneisen_parameter": 1.3, "slope_cm-1_per_GPa": 3.9, "kinetic_energy_and_motion": "Sr 95%"}, {"frequency_cm-1": 96, "symmetry": "Eg", "allowed_in": "Raman", "gruneisen_parameter": 1.5, "slope_cm-1_per_GPa": 4.4, "kinetic_energy_and_motion": "Sr 64%, Ge 36%"}, {"frequency_cm-1": 101, "symmetry": "B2g", "allowed_in": "Raman", "gruneisen_parameter": 0.8, "slope_cm-1_per_GPa": 2.4, "kinetic_energy_and_motion": "Sr 96%"}, {"frequency_cm-1": 102, "symmetry": "A2g", "allowed_in": "neither Raman nor infrared", "gruneisen_parameter": 1.1, "slope_cm-1_per_GPa": 3.4, "kinetic_energy_and_motion": "Sr 99%"}, {"frequency_cm-1": 108, "symmetry": "Eu", "allowed_in": "infrared", "gruneisen_parameter": 0.3, "slope_cm-1_per_GPa": 0.9, "kinetic_energy_and_motion": "Sr 54%, Ge 46%"}, {"frequency_cm-1": 113, "symmetry": "Eg", "allowed_in": "Raman", "gruneisen_parameter": 2.0, "slope_cm-1_per_GPa": 7.0, "kinetic_energy_and_motion": "Ge 53%, Sr 47%"}, {"frequency_cm-1": 113, "symmetry": "A2u", "allowed_in": "infrared", "gruneisen_parameter": 0.8, "slope_cm-1_per_GPa": 2.9, "kinetic_energy_and_motion": "Sr 55%, Ge 45%"}, {"frequency_cm-1": 117, "symmetry": "Eu", "allowed_in": "infrared", "gruneisen_parameter": 1.2, "slope_cm-1_per_GPa": 4.3, "kinetic_energy_and_motion": "Ge 59%, Sr 41%; shifts Ge₂ groups"}, {"frequency_cm-1": 121, "symmetry": "A2g", "allowed_in": "neither Raman nor infrared", "gruneisen_parameter": 1.4, "slope_cm-1_per_GPa": 5.1, "kinetic_energy_and_motion": "Ge 99%; turns Ge₂ groups"}, {"frequency_cm-1": 123, "symmetry": "Eg", "allowed_in": "Raman", "gruneisen_parameter": 1.2, "slope_cm-1_per_GPa": 4.6, "kinetic_energy_and_motion": "Sr 63%, Ge 37%"}, {"frequency_cm-1": 125, "symmetry": "A1g", "allowed_in": "Raman", "gruneisen_parameter": 1.1, "slope_cm-1_per_GPa": 4.4, "kinetic_energy_and_motion": "Sr 98%"}, {"frequency_cm-1": 127, "symmetry": "B2g", "allowed_in": "Raman", "gruneisen_parameter": 1.2, "slope_cm-1_per_GPa": 4.6, "kinetic_energy_and_motion": "Sr 99%"}, {"frequency_cm-1": 128, "symmetry": "B1u", "allowed_in": "neither Raman nor infrared", "gruneisen_parameter": 1.7, "slope_cm-1_per_GPa": 6.8, "kinetic_energy_and_motion": "Sr 52%, Ge 48%"}, {"frequency_cm-1": 129, "symmetry": "B1g", "allowed_in": "Raman", "gruneisen_parameter": 1.1, "slope_cm-1_per_GPa": 4.5, "kinetic_energy_and_motion": "Ge 98%; turns Ge₂ groups"}, {"frequency_cm-1": 135, "symmetry": "A2u", "allowed_in": "infrared", "gruneisen_parameter": 1.3, "slope_cm-1_per_GPa": 5.6, "kinetic_energy_and_motion": "Ge 71%, Sr 29%; shifts Ge₂ groups"}, {"frequency_cm-1": 137, "symmetry": "A1u", "allowed_in": "neither Raman nor infrared", "gruneisen_parameter": 0.8, "slope_cm-1_per_GPa": 3.4, "kinetic_energy_and_motion": "Sr 100%"}, {"frequency_cm-1": 143, "symmetry": "Eu", "allowed_in": "infrared", "gruneisen_parameter": 1.4, "slope_cm-1_per_GPa": 6.0, "kinetic_energy_and_motion": "Sr 69%, Ge 31%"}, {"frequency_cm-1": 148, "symmetry": "Eu", "allowed_in": "infrared", "gruneisen_parameter": 1.2, "slope_cm-1_per_GPa": 5.7, "kinetic_energy_and_motion": "Sr 72%, Ge 28%"}, {"frequency_cm-1": 199, "symmetry": "B2g", "allowed_in": "Raman", "gruneisen_parameter": 1.22, "slope_cm-1_per_GPa": 7.5, "kinetic_energy_and_motion": "Ge 95%; stretches Ge–Ge"}, {"frequency_cm-1": 201, "symmetry": "A1g", "allowed_in": "Raman", "gruneisen_parameter": 1.29, "slope_cm-1_per_GPa": 8.0, "kinetic_energy_and_motion": "Ge 96%; stretches Ge–Ge"}], "bulk_modulus_GPa": 32, "percent_change_of_axes_for_1_percent_of_volume": {"a": 0.3, "c": 0.39}}, "structure": {"cell": {"a": 8.159, "c": 15.805}, "sites": [["Sr", "4c", 0, 0, 0], ["Sr", "16l", 0.1797, 0.6797, 0.1393], ["Ge", "4a", 0, 0, 0.25], ["Ge", "8h", 0.387, 0.887, 0]], "relaxed_in": "r²SCAN", "starting_structure": "a measured one from the Crystallography Open Database"}, "ground_state": {"method": "r²SCAN", "program": "dft", "energy_above_hull_meV_per_atom": 7, "magnetic_order": "none"}, "notes_on_the_results": {"notes": ["If it's really a metal, free electrons largely hide the infrared lines.", "Its harmonic spectrum, by frozen waves, has a mode of 8i cm⁻¹ at the zone-boundary point q = (0, 0, 1), so the crystal may distort at 0 K, and all of this is for the undistorted structure."]}, "run_times": {"this_property": ["r²SCAN relaxation in a fixed cell, 5 runs (16 atoms, 200 k-points): from 17 s to 24 s (both of those: 2 steps) on 16 vCPUs (AMD EPYC), summing to 1.7 min.", "r²SCAN DFPT Γ-point phonons with their ground state, 3 runs (16 atoms, 200 k-points): 24 to 29 min each on 16 vCPUs (AMD EPYC), summing to 82 min.", "Together these used 22 vCPU-hours."]}}